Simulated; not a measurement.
{"formula": "BaAg2SnSe3S", "space_group": "P1", "property": "relaxed structure and formation energy", "method": {"name": "r²SCAN+rVV10", "program": "dft", "known_error": "On compounds with a large volume per atom in our tests, it missed measured formation enthalpies by 0.06 eV per atom and volumes by 1.7% on average. Its competing phases and elements may have used any of our builds. Put on one zero, their energies agreed within 0.13 meV per atom in nine of ten, but about one magnetic run in fifty ended in another state."}, "notes": ["A learned potential took the relaxation's first steps, and DFT finished it. No distortion of lower symmetry was looked for, except any that an order of spins or orbitals brings, so the crystal may be unstable against one.", "The values with spin–orbit coupling rest on a further run, with no atom moved. All the others leave it out.", "The hull is built from a list of measured and predicted phases of these elements, in the same method. Most of those were relaxed by a learned potential and then loosely by DFT, which in a few left the potential's cell as it was.", "In our tests the cohesive energies of 22 transition metals missed by 0.4 eV per atom on average, and a compound carries its elements' errors in proportion.", "A label such as Ag1 counts that element's sites, in the structure's order.", "Our list of phases has no other structure of this formula, so none was compared.", "r²SCAN+rVV10 puts Cu's and Ag's filled d levels too high, so such a compound's gap is typically 0.6 to 1.1 eV too narrow, and can close."], "caution": "Some of these results are doubtful; see the notes after them.", "structure": {"cell": {"a": 6.548, "b": 6.554, "c": 6.588, "alpha": 114.93, "beta": 111.56, "gamma": 101.66}, "sites": [["Ag", "1a", 0, 0, 0], ["Ag", "1a", 0.3433, 0.345, 0.9649], ["Ba", "1a", 0.679, 0.1716, 0.4743], ["Sn", "1a", 0.172, 0.6846, 0.4747], ["Se", "1a", 0.2008, 0.7072, 0.8784], ["Se", "1a", 0.5437, 0.6413, 0.4636], ["Se", "1a", 0.8009, 0.3023, 0.0711], ["S", "1a", 0.156, 0.0539, 0.4882]], "relaxed_in": "r²SCAN+rVV10", "before_relaxation": {"source": "a calculated one from the Open Quantum Materials Database", "space_group": "P1", "cell": {"a": 6.683, "b": 6.699, "c": 6.744, "alpha": 116.26, "beta": 110.87, "gamma": 101.03}, "sites": [["Ag", "1a", 0, 0, 0], ["Ag", "1a", 0.3515, 0.3485, 0.9757], ["Ba", "1a", 0.6818, 0.1748, 0.4889], ["Sn", "1a", 0.1768, 0.6881, 0.4898], ["Se", "1a", 0.2007, 0.7096, 0.8886], ["Se", "1a", 0.543, 0.6431, 0.4669], ["Se", "1a", 0.8096, 0.3035, 0.0906], ["S", "1a", 0.1631, 0.0557, 0.5069]]}}, "values": {"formation_energy_eV_per_atom": -0.878, "energy_above_hull_meV_per_atom": 4, "cohesive_energy_eV_per_atom": 3.78, "band_gap_eV": 0.47, "gap_is_direct": false, "least_direct_gap_eV": 0.76, "density_g_per_cm3": 5.69, "volume_Å3_per_atom": 27.01, "magnetic_order": "none", "formation_energy_with_spin_orbit_eV_per_atom": -0.875, "band_gap_with_spin_orbit_eV": 0.47, "least_direct_gap_with_spin_orbit_eV": 0.76, "dimensions_of_bonding": 3, "is_polar": true, "nearest_neighbours_Å": {"Sn–S": 2.41, "Ag–S": 2.49, "Sn–Se": 2.53, "Ag–Se": 2.56, "Ba–S": 3.34}, "neighbours": {"Ag1": "3 Se (2 at 2.56 and 1 at 3.06 Å), 1 S at 2.83 Å and 1 Ag at 3.00 Å [AgSe₃S, with angles of 87 to 172°]", "Ag2": "1 S at 2.49 Å, 3 Se (1 at 2.59, 1 at 2.91 and 1 at 2.92 Å) and 1 Ag at 3.00 Å [AgSSe₃, with angles of 87 to 179°]", "Ba": "2 S at 3.34 and 3.40 Å and 6 Se at 3.37 to 3.42 Å [BaS₂Se₆ triangular dodecahedron]", "Sn": "1 S at 2.41 Å and 3 Se (2 at 2.53 and 1 at 2.54 Å) [SnSSe₃ tetrahedron]", "Se1, Se2 and Se3": "1 Sn at 2.53 to 2.54 Å, 2 Ag (1 at 2.56 to 2.59 and 1 at 2.91 to 3.06 Å) and 2 Ba at 3.37 to 3.42 Å", "S": "1 Sn at 2.41 Å, 2 Ag at 2.49 and 2.83 Å and 2 Ba at 3.34 and 3.40 Å"}, "shortest_distances_of_other_pairs_Å": {"Ag–Sn": 3.74, "Ag–Ba": 3.9}, "lowest_mixture_of_other_formulas": [{"formula": "BaAg2SnSe4", "space_group": "I222", "share_of_atoms": 0.75, "formation_energy_eV_per_atom": -0.864, "structure_is_from": "the Materials Project"}, {"formula": "BaAg2SnS4", "space_group": "I222", "share_of_atoms": 0.25, "formation_energy_eV_per_atom": -0.932, "structure_is_from": "the Materials Project"}], "energy_above_that_mixture_meV_per_atom": 4}, "notes_on_the_results": {"notes": ["With a gap as narrow as this crystal's, r²SCAN+rVV10 can put the wrong valley lowest, as it does in Ge.", "Through its 3 Se and 1 S, each Ag shares edges with 4 Ba, and corners with 4 Ag (Ag–S/Se–Ag 143 to 150°) and 4 Sn. Through its 6 Se and 2 S, Ba shares edges with 8 Ag and 2 Sn, and corners with 8 Ba and 4 Sn. Through its 3 Se and 1 S, Sn shares edges with 2 Ba, and corners with 8 Ag and 4 Ba.", "The formation energy is relative to fcc Ag, bcc Ba, grey Sn, trigonal Se and orthorhombic S₈.", "No moments survive from a start with parallel spins.", "The band gap is indirect, from the zone-boundary point k = (0.5, 0.5, −0.5) to Γ. The least direct gap lies at the zone-boundary point k = (0.5, 0.5, −0.5). Here k is in the reciprocal axes of the conventional cell."]}, "run_times": {"relaxation_and_ground_state": ["The learned potential PET-MAD, first guess at the structure, which DFT may not use (8 atoms): 15 s on 4 vCPUs (AMD EPYC).", "r²SCAN+rVV10 single point, 2 runs (8 atoms): 11 s (4×4×4 k-mesh, spin-polarised) and 11 s (6×6×6 k-mesh) on 16 vCPUs (AMD EPYC).", "r²SCAN+rVV10 single point (8 atoms, 4×4×4 k-mesh): 18 s on 4 vCPUs (AMD EPYC).", "r²SCAN+rVV10 relaxation (8 atoms, 96 k-points, 6 steps): 20 s on 16 vCPUs (AMD EPYC).", "r²SCAN+rVV10 single point with band energies, 2 runs (8 atoms, 5×5×5 k-mesh): 9 s (bands at 14 k-points) and 24 s (bands at 260 k-points) on 16 vCPUs (AMD EPYC).", "r²SCAN+rVV10+SOC single point with band energies (8 atoms, 4×4×4 k-mesh, bands at 13 k-points): 23 s on 16 vCPUs (AMD EPYC).", "Together these used 28 vCPU-minutes."]}}